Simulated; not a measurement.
{"formula": "Si3N4", "space_group": "P31c", "property": "relaxed structure and formation energy", "method": {"name": "r²SCAN", "program": "dft", "known_error": "On compounds other than oxides and halides in our tests, it missed measured formation enthalpies by 0.06 eV per atom and volumes by 1.6% on average. Its competing phases and elements may have used one too. Put on one zero, their energies agreed within 0.13 meV per atom in nine of ten, but about one magnetic run in fifty ended in another state."}, "notes": ["A learned potential took the relaxation's first steps, and DFT finished it. No distortion of lower symmetry was looked for, except any that an order of spins or orbitals brings, so the crystal may be unstable against one.", "The hull is built from a list of measured and predicted phases of these elements, in the same method. Most of those were relaxed by a learned potential and then loosely by DFT, which in a few left the potential's cell as it was.", "A label such as Si1 counts that element's sites, in the structure's order.", "The formation energy is relative to diamond Si and N₂ molecules.", "The gap in r²SCAN is typically 20 to 30% too narrow, by our tests."], "values": {"formation_energy_eV_per_atom": -1.28, "energy_above_hull_meV_per_atom": 0, "cohesive_energy_eV_per_atom": 6.02, "band_gap_eV": 5.34, "gap_is_direct": false, "least_direct_gap_eV": 5.4, "density_g_per_cm3": 3.19, "volume_Å3_per_atom": 10.45, "magnetic_order": "none", "dimensions_of_bonding": 3, "is_polar": true, "nearest_neighbours_Å": {"Si–N": 1.72}, "neighbours": {"Si1": "4 N (1 at 1.73, 2 at 1.74 and 1 at 1.75 Å) [SiN₄ tetrahedron, angles 101 to 114°]", "Si2": "4 N (1 at 1.72, 1 at 1.73 and 2 at 1.74 Å) [SiN₄ tetrahedron, angles 105 to 113°]", "N1": "3 Si at 1.73 Å", "N2": "3 Si at 1.73 Å", "N3": "3 Si (1 at 1.72 and 2 at 1.74 Å)", "N4": "3 Si (2 at 1.74 and 1 at 1.75 Å)"}, "shortest_distances_of_other_pairs_Å": {"Si–Si": 2.91}, "lowest_mixture_of_other_formulas": [{"formula": "Si2N3", "space_group": "Cmc2_1", "share_of_atoms": 0.857, "formation_energy_eV_per_atom": -0.815, "structure_is_from": "the Materials Project"}, {"formula": "Si3N2", "space_group": "Pm-3m", "share_of_atoms": 0.143, "formation_energy_eV_per_atom": -0.588, "structure_is_from": "the Materials Project"}], "energy_above_that_mixture_meV_per_atom": -497}, "measured": ["The measured enthalpy of formation is −1.227 eV per atom, at 298.15 K, by fluorine combustion calorimetry, taken here to be of the form with space group P31c (O’Hare et al., Journal of Materials Research, 1997).", "The measured optical gap is 5.6 eV, read as the energy of exciton creation, at an unstated temperature, by diffuse reflectance, taken here to be of the form with space group P31c (assessed by ten Kate et al., Journal of Materials Chemistry C, 2017).", "The measured bulk modulus is 228.5 GPa, at 295 K, by x-ray diffraction under pressure (Kruger et al., Physical Review B, 1997).", "The measured mean linear thermal expansion is 2.92 × 10⁻⁶/K, from 293 to 1,273 K, by x-ray diffraction, on a powder (Niihara et al., Journal of the Ceramic Society of Japan, 1986).", "A measured enthalpy of formation is usually for about 298 K, and from the elements in their standard states. It includes zero-point motion and the heat that the compound and its elements take up from 0 K, which a calculated formation energy leaves out.", "Measured: cohesive energy 3993.2 kJ/mol, or 5.9124 eV per atom (α).", "Measured: cohesive energy 3993.2 kJ/mol (α).", "Measured: density 3.2 g/cm³ (α, ceramic, hot pressed).", "Measured: density 3.192 g/cm³ (α, polycrystal).", "Measured: density 3.184 g/cm³ (α, theoretical density from lattice constants).", "Measured: formation enthalpy -828.9 kJ/mol (α).", "Measured: formation enthalpy -828.7 kJ/mol (powder, 298.15 K, fluorine combustion calorimetry).", "Measured: formation enthalpy -850.9 kJ/mol, or -1.26 eV/atom (α).", "Measured: volume 10.49 Å³/atom (diffraction)."], "structure": {"cell": {"a": 7.752, "c": 5.62}, "sites": [["Si", "6c", 0.082, 0.5125, 0], ["Si", "6c", 0.0863, 0.8329, 0.2921], ["N", "2a", 0, 0, 0.2927], ["N", "2b", "1/3", "2/3", 0.9444], ["N", "6c", 0.0034, 0.6852, 0.0386], ["N", "6c", 0.0455, 0.3902, 0.2727]], "relaxed_in": "r²SCAN", "before_relaxation": {"source": "a calculated one from the Materials Project", "space_group": "P31c", "cell": {"a": 7.752, "c": 5.619}, "sites": [["Si", "6c", 0.0818, 0.5122, 0], ["Si", "6c", 0.0862, 0.8328, 0.2921], ["N", "2a", 0, 0, 0.2926], ["N", "2b", "1/3", "2/3", 0.9444], ["N", "6c", 0.0036, 0.6853, 0.0384], ["N", "6c", 0.0455, 0.39, 0.2727]]}}, "notes_on_the_results": {"notes": ["Through its 4 N, each Si shares corners with 8 Si (Si–N–Si 113 to 126°).", "Another structure of this formula, a measured one (COD 2102550) in space group P6_3/m, lies 3 meV per atom below the crystal, which counts as a tie, and has nearly the same volume.", "The relaxed crystal is itself among the listed phases, one from the Materials Project, and the Materials Project or the COD lists a sample in its space group.", "No moments survive from a start with parallel spins.", "The band gap is indirect, from M to Γ. The least direct gap lies at Γ."]}, "run_times": {"relaxation_and_ground_state": ["r²SCAN single point, 2 runs (28 atoms): 35 s (36 k-points, spin-polarised) and 39 s (175 k-points) on 4 vCPUs (Intel Xeon).", "r²SCAN relaxation (28 atoms, 36 k-points, 4 steps): 49 s on 4 vCPUs (AMD EPYC 7R43).", "r²SCAN single point with band energies, 2 runs (28 atoms, 36 k-points): 20 s (bands at 24 k-points) and 26 s (bands at 45 k-points) on 4 vCPUs.", "Together these used 11 vCPU-minutes."]}}